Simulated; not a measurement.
{"subject": "Segregation of Mo in place of Al to the (112)[1-10] symmetric tilt boundary of CuAl2 (θ phase)", "series": ["Guests in place of Al at the (112)[1-10] symmetric tilt boundary of CuAl2 (θ phase), in which the guest changes", "Mo in place of Al at the grain boundaries of CuAl2 (θ phase), in which the boundary changes"], "method": "Plane-wave PAW r²SCAN, at a cutoff of 450 eV, with no spin–orbit coupling, zero-point energy or entropy. The periodic cell has 138 sites and one guest for every 0.83 nm² of the boundary, 9.8 Å from its images. Its size is fixed, and its second boundary, whose atoms are held, is 12.1 Å away. The learned potential PET-MAD proposed forms at the boundary from 124 starts. r²SCAN relaxed 8 of those forms, mostly the likeliest to be lowest. The perfect crystal, in a cell of 96 sites, was searched likewise. Throughout, the perfect crystal included, the guest replaces one Al atom. It may prefer another sort of site, which isn't compared here. A guest beside a vacancy wasn't tried, and a large one may lie lower there. Relaxations ran to 0.015 eV/Å, looser than the program's default, on 6 k-points with a Gaussian smearing of 0.25 eV. Each energy is a single point on 31 k-points, at a smearing of 0.15 eV, with a search for lower electronic states, extrapolated to no smearing. In those the program solves a few k-points and interpolates to the rest, which isn't its default, and the search's trials take a coarser mesh. The other cells' meshes are about as dense. The other methods are such single points on r²SCAN's lowest structures, scaled to their own volume of CuAl2: PBEsol (360 eV, lengths × 1.0011) and RPBE (360 eV, lengths × 1.0199). Neighbours are an element's atoms up to 1.25 times as far as its nearest. A Bader charge is left out where the program warned that the basins are ill-defined. A segregation energy is a form's energy less that of the guest's lowest form in the perfect crystal, so a negative one means that the boundary binds it. Whether the guest would dissolve or precipitate isn't tested.", "known_errors": "In our tests on 6 cases in conducting compounds, twice the area moved the lowest segregation energy by 0.03 eV on average (3% of the mean size, and at most 0.05 eV), and the change in the work of separation by 0.02 eV on average (2% of the mean size, and at most 0.03 eV). Harder searches on other potentials found a form over 0.05 eV lower, in the bulk or at the boundary, in 1 of 20 random cases, and on the faces in 1 of 20. The wider cells were of NiAl, RuAl and TiN, the searches were in those, ZrN and TaN, and neither had a silicide or an antisite.", "lab_check": "Too few measurements could be compared to pass or fail our segregation energies in conducting compounds. Against the only one, a loosely measured free energy in NiAl, r²SCAN bound the guest too strongly, by 438% of the measured size.", "clean_boundary": {"method": "r²SCAN", "crystal": "θ phase", "disorientation_deg": 59.03, "energy_J_m2": 0.232, "excess_volume_A": 0.06, "work_of_separation_J_m2": 2.27, "roomiest_hole_radius_A": 2.33, "roomiest_hole_radius_in_the_bulk_A": 1.85, "repeat_in_coincidence_cells": 2, "found_by": "A search of 14,672 trials on interatomic potentials, ranked by the learned PET-MAD, varied the grains' slide, the boundary's number of atoms and its repeat, at the crystal's composition. r²SCAN relaxed the lowest candidates, and this is the lowest of those that ended soundly, or the simplest that ties with it."}, "in_the_perfect_crystal": [{"form": "in place of Al", "r²SCAN": {"site_without_the_guest": {"neighbours": "4 Cu at a mean 2.56 Å and 11 Al at a mean 3.04 Å", "Voronoi_volume_A3": 15.6}, "guest_off_that_site_A": 0.41, "guest_to_neighbours_A": {"Al": [2.54, 2.87, 2.87, 2.88, 2.88, 2.91, 2.92, 3.01, 3.01], "Cu": [2.75, 2.75, 2.76, 2.76]}, "guest_Voronoi_volume_A3": 15.7, "largest_move_of_the_host_A": 0.24, "guest_Bader_charge_e": -0.57, "guest_Hirshfeld_moment_muB": 0.0}, "PBEsol": {"guest_Hirshfeld_moment_muB": 0.0}, "RPBE": {"guest_Hirshfeld_moment_muB": 0.0}}], "at_the_boundary": [{"form": "in place of Al, 0.9 Å from the plane", "such_places_per_nm2": 1.21, "r²SCAN": {"site_without_the_guest": {"neighbours": "5 Cu at a mean 2.78 Å and 11 Al at a mean 3.05 Å", "Voronoi_volume_A3": 16.0}, "guest_to_neighbours_A": {"Al": [2.66, 2.71, 2.72, 2.75, 2.81, 2.81, 2.94, 3.11, 3.2, 3.26, 3.27], "Cu": [2.77, 2.8, 2.88, 2.91, 3.09]}, "guest_Voronoi_volume_A3": 15.5, "largest_move_of_the_host_A": 0.39, "guest_Hirshfeld_moment_muB": 0.0, "segregation_energy_eV": -0.74}, "PBEsol": {"guest_Hirshfeld_moment_muB": 0.0}, "RPBE": {"guest_Hirshfeld_moment_muB": 0.0}}, {"form": "in place of Al, 1.1 Å from the plane", "such_places_per_nm2": 1.21, "r²SCAN": {"site_without_the_guest": {"neighbours": "3 Cu at a mean 2.55 Å and 10 Al at a mean 2.98 Å", "Voronoi_volume_A3": 15.9}, "guest_to_neighbours_A": {"Cu": [2.66, 2.86, 2.87, 2.98, 3.29], "Al": [2.66, 2.69, 2.73, 2.77, 2.83, 2.86, 2.9, 2.98, 3.07, 3.22]}, "guest_Voronoi_volume_A3": 15.5, "largest_move_of_the_host_A": 0.38, "guest_Hirshfeld_moment_muB": 0.0, "segregation_energy_eV": -0.64}}, {"form": "in place of Al, 2.4 Å from the plane", "such_places_per_nm2": 1.21, "r²SCAN": {"site_without_the_guest": {"neighbours": "4 Cu at a mean 2.59 Å and 10 Al at a mean 3.00 Å", "Voronoi_volume_A3": 15.8}, "guest_off_that_site_A": 0.68, "guest_to_neighbours_A": {"Al": [2.63, 2.63, 2.72, 2.79, 2.83, 2.87, 2.95, 2.99, 3.01], "Cu": [2.8, 2.88, 2.91, 3.06, 3.38]}, "guest_Voronoi_volume_A3": 16.1, "largest_move_of_the_host_A": 0.48, "guest_Hirshfeld_moment_muB": 0.0, "segregation_energy_eV": -0.5}}, {"form": "in place of Al, 2.4 Å from the plane", "such_places_per_nm2": 1.21, "r²SCAN": {"site_without_the_guest": {"neighbours": "5 Cu at a mean 2.64 Å and 10 Al at a mean 3.01 Å", "Voronoi_volume_A3": 15.4}, "guest_to_neighbours_A": {"Al": [2.61, 2.69, 2.76, 2.8, 2.86, 2.86, 2.87, 2.93], "Cu": [2.69, 2.69, 2.79, 2.85, 2.96]}, "guest_Voronoi_volume_A3": 15.0, "largest_move_of_the_host_A": 0.24, "guest_Hirshfeld_moment_muB": 0.0, "segregation_energy_eV": -0.38}}, {"form": "in place of Al, 2.4 Å from the plane", "such_places_per_nm2": 1.21, "r²SCAN": {"site_without_the_guest": {"neighbours": "5 Cu at a mean 2.61 Å and 10 Al at a mean 3.01 Å", "Voronoi_volume_A3": 15.1}, "guest_to_neighbours_A": {"Al": [2.58, 2.75, 2.75, 2.81, 2.86, 2.88, 2.93, 2.94, 3.19, 3.23], "Cu": [2.65, 2.71, 2.78, 2.85, 2.87]}, "guest_Voronoi_volume_A3": 14.9, "largest_move_of_the_host_A": 0.29, "guest_Hirshfeld_moment_muB": 0.0, "segregation_energy_eV": -0.36}}, {"form": "in place of Al, 0.2 Å from the plane", "such_places_per_nm2": 1.21, "r²SCAN": {"site_without_the_guest": {"neighbours": "3 Cu at a mean 2.48 Å and 9 Al at a mean 2.89 Å", "Voronoi_volume_A3": 14.9}, "guest_off_that_site_A": 0.38, "guest_to_neighbours_A": {"Cu": [2.61, 2.7, 2.85, 3.04], "Al": [2.64, 2.64, 2.7, 2.73, 2.79, 2.83, 2.83, 2.88, 2.92]}, "guest_Voronoi_volume_A3": 14.7, "largest_move_of_the_host_A": 0.41, "guest_Bader_charge_e": -1.51, "guest_Hirshfeld_moment_muB": 0.0, "segregation_energy_eV": -0.31}}, {"form": "in place of Al, 1.0 Å from the plane (the roomiest site)", "such_places_per_nm2": 1.21, "r²SCAN": {"site_without_the_guest": {"neighbours": "3 Cu at a mean 2.65 Å and 9 Al at a mean 3.03 Å", "Voronoi_volume_A3": 17.6}, "guest_to_neighbours_A": {"Al": [2.64, 2.79, 2.81, 2.81, 2.84, 2.93, 2.95, 2.95, 3.05, 3.28], "Cu": [2.64, 2.83, 2.93]}, "guest_Voronoi_volume_A3": 16.6, "largest_move_of_the_host_A": 0.46, "guest_Hirshfeld_moment_muB": 0.0, "segregation_energy_eV": -0.16}}, {"form": "in place of Al, 0.7 Å from the plane (the tightest site)", "such_places_per_nm2": 1.21, "r²SCAN": {"site_without_the_guest": {"neighbours": "6 Cu at a mean 2.57 Å and 6 Al at a mean 2.82 Å", "Voronoi_volume_A3": 13.7}, "guest_to_neighbours_A": {"Al": [2.57, 2.6, 2.64, 2.69, 2.7, 2.71], "Cu": [2.61, 2.62, 2.72, 2.8, 2.82, 2.92]}, "guest_Voronoi_volume_A3": 14.0, "largest_move_of_the_host_A": 0.66, "guest_Bader_charge_e": -1.36, "guest_Hirshfeld_moment_muB": 0.0, "segregation_energy_eV": 0.11}}], "lowest_form": {"segregation_energy_eV": {"r²SCAN": -0.74, "PBEsol": -0.76, "RPBE": -0.7}, "agreement": "The methods agree on the sign. In r²SCAN, PBEsol and RPBE the boundary binds the guest. They span 0.06 eV, or 8% of the largest."}, "cohesion": {"method": "The cell is parted at the weakest cut that was found for the clean boundary (others may be as weak) by 13 Å of vacuum, with a dipole correction, and relaxed. The change in the work of separation is the guest's energy on the faces less that in its lowest form at the boundary (Rice and Wang's measure), so a positive one strengthens it and a negative one embrittles it. This is ideal brittle parting, with no plasticity, and it matters only as far as the guest gathers there. r²SCAN relaxed 4 of the potential's forms on the faces.", "lab_check": "Too few measurements could be compared to pass or fail our changes to cohesion in conducting compounds. r²SCAN had the right sign for 0 of 2 guests that mechanical tests find to strengthen NiAl's boundaries, or for 2 of 2 with the guest left where the cut finds it. No other compound was checked.", "doubts": ["Some of these results are doubtful; see the notes after them."], "with_the_guest_in_its_lowest_form_on_or_just_under_either_face": {"form": "in place of Al, 2.6 Å beneath the outermost plane of a face that ends in Al", "r²SCAN": {"site_without_the_guest": {"neighbours": "4 Cu at a mean 2.61 Å and 10 Al at a mean 3.02 Å", "Voronoi_volume_A3": 16.5}, "guest_to_neighbours_A": {"Al": [2.62, 2.67, 2.68, 2.68, 2.68, 2.91, 2.92, 3.11, 3.12], "Cu": [2.65, 2.67, 2.87, 2.87]}, "guest_Voronoi_volume_A3": 15.8, "largest_move_of_the_host_A": 1.91, "guest_Bader_charge_e": -1.42, "guest_Hirshfeld_moment_muB": 0.0, "change_in_work_function_eV": 0.02}, "PBEsol": {"guest_Hirshfeld_moment_muB": 0.0}, "RPBE": {"guest_Hirshfeld_moment_muB": 0.0}}, "with_the_guest_left_where_that_cut_finds_it": {"form": "in place of Al, 1.6 Å beneath the outermost plane of a face that ends in Al, though open to the vacuum", "r²SCAN": {"site_without_the_guest": {"neighbours": "2 Cu at a mean 2.51 Å and 6 Al at a mean 2.77 Å"}, "guest_off_that_site_A": 0.94, "guest_to_neighbours_A": {"Al": [2.49, 2.52, 2.57, 2.58, 2.67, 2.71], "Cu": [2.67, 2.98, 3.1]}, "largest_move_of_the_host_A": 0.68, "guest_Bader_charge_e": -1.9, "guest_Hirshfeld_moment_muB": 0.46, "change_in_work_function_eV": 0.07, "segregation_energy_eV": 0.91}, "PBEsol": {"guest_Hirshfeld_moment_muB": 0.0}, "RPBE": {"guest_Hirshfeld_moment_muB": 0.0}, "change_in_work_of_separation_eV_per_guest": {"r²SCAN": 1.66, "PBEsol": 1.61, "RPBE": 1.3}}, "notes_on_the_results": {"doubts": ["So its faces are metastable, and the value of a guest that disturbs them is unsure by up to about 0.7 eV."]}}, "structure": {"about": "The lowest form at the boundary, relaxed in r²SCAN, in Å, from the guest outwards. The boundary is normal to z.", "cell": [[8.487, 4.875, 0.0], [0.0, 9.75, 0.0], [0.0, 0.0, 24.134]], "atoms": "Mo 0.00 0.00 0.00; Al -2.19 0.51 -1.43; Al 0.83 -2.40 -0.95; Al -0.11 -2.22 1.57; Al -0.02 2.25 1.58; Cu 2.35 1.24 0.79; Cu -2.31 1.30 0.88; Al 2.40 -1.21 0.83; Al 2.02 -0.12 -1.95; Cu -1.69 -2.09 -1.04; Cu -0.04 1.19 -2.65; Al 1.26 2.47 -0.96; Cu -1.12 2.79 -0.71; Al -2.74 -1.09 0.98; Al 1.33 0.03 2.91; Al -0.64 -1.19 -2.97; Al -1.36 0.05 2.97; Cu 4.14 -0.26 -0.55; Cu -2.17 -3.65 0.88; Cu 2.07 -2.46 2.96; Cu 2.12 2.42 2.96; Cu -2.17 -2.43 3.03; Cu -2.17 2.42 3.06; Cu -0.06 -3.77 -2.75; Al -3.46 -1.41 -2.88; Al -0.72 3.59 -3.00; Al 2.12 -2.50 -3.46; Al 2.15 2.42 -3.52; Al -0.02 4.79 0.47; Al -2.12 1.01 -4.21; Al 2.92 3.77 1.00; Al -0.03 2.35 4.40; Al -4.17 -2.69 -0.55; Al 0.84 -0.10 -4.93; Al -0.04 -2.53 4.39; Cu 4.20 1.01 -2.72; Al -2.06 -4.54 -1.41; Cu 0.03 2.27 -4.90; Cu 0.02 -2.58 -4.91; Cu 2.06 -1.27 5.05; Al 2.13 4.94 -1.74; Cu -2.16 -1.24 5.11; Al 4.19 -1.20 3.69; Al -0.04 0.00 5.71; Al 1.31 4.86 2.99; Al -1.38 -4.85 3.06; Al 2.84 1.16 5.06; Al 3.49 -0.18 -4.86; Al -2.95 1.18 5.11; Al -2.11 -1.34 -5.55; Al -4.23 -3.75 2.35; Al -2.11 -3.89 -4.24; Cu 2.06 6.05 0.77; Cu 2.07 3.59 5.06; Cu -2.17 3.61 5.13; Al 4.21 3.70 3.68; Al -2.80 -6.05 1.06; Cu -4.24 2.25 -4.84; Al 0.83 4.76 -4.90; Al -2.10 3.52 -5.56; Al -2.93 -3.69 5.10; Cu -4.22 -2.65 -4.86; Al 2.14 2.20 -6.32; Al -0.75 1.05 -6.98; Cu 0.02 -1.39 -6.98; Al 2.14 -2.66 -6.30; Cu 2.06 -0.09 7.14; Al -0.05 -4.87 5.72; Cu -2.17 -0.07 7.20; Al 1.27 2.29 7.13; Al 3.49 4.70 -4.85; Al 1.25 -2.58 7.11; Al 4.16 6.04 2.30; Al -1.39 2.35 7.20; Cu 4.24 5.86 -2.71; Al -1.40 -2.52 7.20; Al -3.63 -6.32 -2.75; Cu 0.03 3.48 -7.00; Al -3.46 1.01 -6.94; Al 4.19 -1.36 6.51; Al 2.16 -0.14 -7.63; Al 4.08 6.84 -0.48; Al -0.73 -3.84 -6.99; Cu -4.23 -1.43 -6.95; Al 2.83 6.03 5.05; Al 4.19 3.52 6.50; Al -0.03 -0.18 8.53; Al -3.45 -3.87 -6.95; Al -2.10 -1.49 -8.39; Cu 2.06 4.79 7.15; Al 4.18 1.18 7.82; Cu -2.17 -4.93 7.19; Cu 0.04 -0.18 -9.05; Al 2.13 4.74 -7.63; Al -2.09 3.37 -8.39; Al 0.81 2.22 -9.08; Al 0.80 -2.68 -9.07; Al 2.78 -1.47 9.04; Cu -2.16 1.17 9.33; Cu 2.12 1.03 9.38; Al -0.05 4.59 8.52; Al -2.84 -1.26 9.31; Al 3.48 2.17 -9.03; Cu -4.23 -0.21 -9.02; Al 3.47 -2.70 -9.03; Al -2.10 1.02 -9.78; Al 2.81 3.44 9.06; Cu 0.01 4.68 -9.11; Cu -2.16 -3.74 9.33; Cu -4.22 -6.31 -6.95; Al 0.00 -2.62 9.95; Al -0.09 2.14 10.23; Al 2.18 -0.34 -10.46; Al -2.12 -3.82 -9.76; Al 4.18 6.04 7.83; Al -0.62 -1.45 -11.01; Al 1.02 -0.37 11.08; Cu -4.21 -5.11 -9.04; Cu 2.12 5.87 9.43; Cu 0.00 0.99 -11.30; Al -2.90 -6.17 9.21; Al -4.20 1.70 10.60; Al 4.19 1.75 10.60; Al -0.75 3.33 -11.07; Al 2.13 4.64 -10.45; Al -3.60 -1.48 -11.03; Al -2.07 0.25 11.58; Cu 3.54 -0.70 11.21; Cu -2.04 -2.44 11.49; Cu -0.11 -3.85 -11.32; Al 0.82 4.51 11.05; Cu -4.20 0.96 -11.21; Al 2.09 2.21 -11.80; Al 2.07 -2.75 -11.99; Cu 3.25 4.27 11.30; Cu -4.20 -3.91 -11.21; Al -2.18 -4.88 11.51; Al -3.50 -6.45 -11.01"}, "run_times": ["relaxations with the learned potential PET-MAD, which propose the guest's sites, 3 runs (96 to 138 atoms): 80 to 430 s each on 16 vCPUs (AMD EPYC, Intel Xeon).", "r²SCAN relaxation, 20 runs (96 to 138 atoms): 84 to 1,631 s each on 8 vCPUs (AMD EPYC, Intel Xeon).", "r²SCAN single point, with a search for lower electronic states, in the DFT code (96 atoms): 375 s on 8 vCPUs (AMD EPYC).", "r²SCAN single point, with a search for lower electronic states, in the DFT code, 9 runs (96 to 138 atoms): 281 to 1,064 s each on 16 vCPUs (AMD EPYC, AMD EPYC 9755, Intel Xeon, Intel Xeon 6975P-C).", "PBEsol stresses of the perfect crystal, for its lattice, in the DFT code (6 atoms): 51 s on 16 vCPUs (AMD EPYC).", "PBEsol single point, with a search for lower electronic states, in the DFT code, 2 runs (96 atoms): 152 to 158 s each on 8 vCPUs (AMD EPYC, Intel Xeon).", "RPBE stresses of the perfect crystal, for its lattice, in the DFT code (6 atoms): 49 s on 16 vCPUs (AMD EPYC).", "RPBE single point, with a search for lower electronic states, in the DFT code, 2 runs (96 atoms): 138 to 316 s each on 8 vCPUs (AMD EPYC, Intel Xeon).", "r²SCAN single point, with a search for lower electronic states, in the DFT code, 4 runs (138 atoms): 32 to 38 s each on one H100.", "PBEsol single point, with a search for lower electronic states, in the DFT code, 4 runs (138 atoms): 16 to 22 s each on one H100.", "RPBE single point, with a search for lower electronic states, in the DFT code, 4 runs (138 atoms): 21 to 25 s each on one H100.", "RPBE single point, with a search for lower electronic states, in the DFT code (138 atoms): 16 s on one H200.", "r²SCAN relaxation, 4 runs (138 atoms): 19 to 41 s each on one H100.", "r²SCAN single point, with a search for lower electronic states, in the DFT code (138 atoms): 51 s on one H200.", "PBEsol single point, with a search for lower electronic states, in the DFT code (138 atoms): 28 s on one H200."]}